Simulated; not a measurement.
{"formula": "MgIr3Al2", "space_group": "Cmmm", "property": "relaxed structure and formation energy", "method": {"name": "r²SCAN", "program": "our DFT code", "known_error": "On alloys and other crystals with few anions or none in our tests, it missed measured formation enthalpies by 0.05 eV per atom and volumes by 1.5% on average. Its competing phases and elements may have used any of our builds. Put on one zero, their energies agreed within 0.13 meV per atom in nine of ten, but about one magnetic run in fifty ended in another state."}, "notes": ["A learned potential took the relaxation's first steps, and DFT finished it. No distortion of lower symmetry was looked for, except any that an order of spins or orbitals brings, so the crystal may be unstable against one.", "The values with spin–orbit coupling rest on a further run, with no atom moved. All the others leave it out. In our tests on six compounds, our DFT code and VASP differed by 0.01 eV per atom on average in the coupling's effect on the formation energy.", "The hull is built from a list of measured and predicted phases of these elements, in the same method. Most of those were relaxed by a learned potential and then loosely by DFT, which in a few left the potential's cell as it was.", "In our tests the cohesive energies of 22 transition metals missed by 0.4 eV per atom on average, and a compound carries its elements' errors in proportion.", "The states at the Fermi level are averaged over about 0.1 eV.", "A label such as Ir1 counts that element's sites, in the structure's order.", "The formation energy is relative to hcp Mg, fcc Ir and fcc Al."], "values": {"formation_energy_eV_per_atom": -0.892, "energy_above_hull_meV_per_atom": 0, "cohesive_energy_eV_per_atom": 5.94, "band_gap_eV": 0.0, "states_at_fermi_level_per_eV_per_atom": 0.17, "unenhanced_sommerfeld_coefficient_mJ_per_K2_per_mol_of_atoms": 0.39, "density_g_per_cm3": 13.21, "volume_Å3_per_atom": 13.72, "magnetic_order": "none", "formation_energy_with_spin_orbit_eV_per_atom": -0.865, "band_gap_with_spin_orbit_eV": 0.0, "states_at_fermi_level_with_spin_orbit_per_eV_per_atom": 0.17, "dimensions_of_bonding": 3, "is_polar": false, "nearest_neighbours_Å": {"Ir–Al": 2.58, "Mg–Ir": 2.62}, "neighbours": {"Mg": "8 Ir (4 at 2.62 and 4 at 2.66 Å), 4 Al at 3.00 Å and 2 Mg at 3.01 Å", "Ir1": "4 Al at 2.58 Å, 4 Mg at 2.62 Å and 6 Ir (2 at 3.01 and 4 at 3.07 Å)", "Ir2": "6 Al (2 at 2.58 and 4 at 2.62 Å), 2 Mg at 2.66 Å and 6 Ir (2 at 2.93, 2 at 3.01 and 2 at 3.07 Å)", "Al": "8 Ir (4 at 2.58 and 4 at 2.62 Å), 2 Mg at 3.00 Å and 4 Al (2 at 3.01 and 2 at 3.06 Å)"}, "lowest_mixture_of_other_formulas": [{"formula": "MgIr4Al3", "space_group": "P4/mmm", "share_of_atoms": 0.667, "formation_energy_eV_per_atom": -0.949, "structure_is_from": "Alexandria"}, {"formula": "MgIr2Al", "space_group": "P4/mmm", "share_of_atoms": 0.333, "formation_energy_eV_per_atom": -0.768, "structure_is_from": "OQMD"}], "energy_above_that_mixture_meV_per_atom": -4}, "structure": {"cell": {"a": 4.278, "b": 12.787, "c": 3.01}, "sites": [["Mg", "2a", 0, 0, 0], ["Ir", "2c", 0.5, 0, 0.5], ["Ir", "4j", 0, 0.1719, 0.5], ["Al", "4i", 0, 0.3357, 0]], "relaxed_in": "r²SCAN", "before_relaxation": {"source": "a guess, made by putting other elements into another crystal's structure, and relaxing or resizing it with learned potentials", "space_group": "Cmmm", "cell": {"a": 4.288, "b": 12.819, "c": 3.013}, "sites": [["Mg", "2a", 0, 0, 0], ["Ir", "2c", 0.5, 0, 0.5], ["Ir", "4j", 0, 0.1722, 0.5], ["Al", "4i", 0, 0.3358, 0]]}}, "notes_on_the_results": {"notes": ["An estimate puts this formula's other structure higher. It rests on a stored DFT result in ABINIT's r²SCAN, shifted by a fit to the scale of our DFT code's r²SCAN. Only the shift depends on a structure that a learned potential relaxed. The nearest is in space group P4/mmm, and is estimated to lie about 10 meV per atom higher.", "The relaxed crystal is itself among the listed phases, one built by analogy with a form of Sc₂MgIr₃.", "No lower state came from starting with parallel spins."]}, "run_times": {"relaxation_and_ground_state": ["The learned potential PET-MAD, first guess at the structure, which DFT may not use (6 atoms): 9 s on 4 vCPUs (Intel Xeon).", "Our DFT code, r²SCAN single point, 5 runs (6 atoms): from 6 s (120 k-points, spin-polarised) to 12 s (1,080 k-points) on 4 vCPUs (AMD EPYC), summing to 43 s.", "Our DFT code, r²SCAN relaxation (6 atoms, 432 k-points, 5 steps): 13 s on 4 vCPUs (AMD EPYC).", "Our DFT code, r²SCAN relaxation (6 atoms, 1,080 k-points, 4 steps): 9 s on 16 vCPUs (AMD EPYC).", "Our DFT code, r²SCAN single point with band energies (6 atoms, 486 k-points, bands at 415 k-points): 9 s on 16 vCPUs (Intel Xeon).", "Our DFT code, r²SCAN single point with density of states (6 atoms, 256 k-points, 2,048-point k-mesh for the density of states): 13 s on 4 vCPUs (AMD EPYC).", "Our DFT code, r²SCAN+SOC single point with density of states (6 atoms, 256 k-points, 2,048-point k-mesh for the density of states): 14 s on 16 vCPUs (AMD EPYC).", "Together these used 14 vCPU-minutes."]}}